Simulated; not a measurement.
{"formula": "YNbSi", "space_group": "P4/nmm", "property": "magnetic moments under pressure", "method": {"name": "r²SCAN, from cells of slightly less and more volume with the shape and atoms relaxed, at 0 K", "program": "dft", "known_error": "In our tests of r²SCAN on three strongly magnetic metals, the net moment's fall with pressure was within 12% of the measured one in two of them, but three times too small in YFe₂, and in 29 crystals whose d ln m/d ln V was 1 or more, another meta-GGA found no magnetic order in half, and typically differed by a factor of two in the rest."}, "notes": ["The remaining notes are on the crystal's structure and ground state.", "r²SCAN can give a metal moments that are too large, or that the real one lacks, and can choose the wrong order."], "structure": {"origin_choice": 2, "cell": {"a": 3.997, "c": 7.833}, "sites": [["Y", "2c", 0.25, 0.25, 0.3532], ["Nb", "2a", 0.75, 0.25, 0], ["Si", "2c", 0.25, 0.25, 0.7641]], "relaxed_in": "r²SCAN", "starting_structure": "a calculated one from the Open Quantum Materials Database"}, "values": {"log_moment_slope_with_log_volume": 0.28, "hydrostatic_bulk_modulus_GPa": 107}, "ground_state": {"method": "r²SCAN", "program": "dft", "energy_above_hull_meV_per_atom": 0, "magnetic_order": "ferromagnetic"}, "notes_on_the_results": {"notes": ["With 2% less and more volume (steps of 0.02 in ln V), and the shape and atoms relaxed, in the same magnetic order, the pressure changes by +2.23 and −2.04 GPa, which is a bulk modulus of 107 GPa. Each 1% of volume changes a by 0.30% and c by 0.40%.", "The integral of the spin density's size, which is 0.25 μB per atom, changes by −0.82% when squeezed and by +0.31% when stretched, so d ln m/d ln V is 0.28. The net moment changes by −0.006 and +0.002 μB per formula unit."]}, "run_times": {"this_property": ["r²SCAN relaxation in a fixed cell, 5 runs (6 atoms, 810 k-points, spin-polarised): from 9 s (1 step) to 16 s (4 steps) on 16 vCPUs (AMD EPYC), summing to 64 s."]}}